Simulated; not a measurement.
{"material": "amorphous Sb₃₆Ge₂₈S₁₉Te₁₇", "nominal_atomic_percent": {"Ge": 28.0, "S": 19.0, "Sb": 36.0, "Te": 17.0}, "how_its_cells_were_made": "A learned potential (a NEP) cooled 6 melts of about 100 atoms (starting temperature 1200 K) at 0.7 K/ps, under 0.3 GPa, and another, PET-MAD, annealed them. VASP, in r²SCAN+rVV10 without spin, then relaxed each glass's atoms and volume at 0 K. The melts were cooled under a load, which was chosen to bring six trial glasses near their measured densities. So fast a quench leaves more disorder than a real glass has, and the composition may really crystallise or unmix.", "cells": 6, "density": {"method": "The volume that VASP's r²SCAN+rVV10 gave after the learned potential's quench.", "known_error": "It was about 4% under the measured density in 32 chalcogenide glasses and films.", "g_per_cm3": 5.22}, "thermal_conductivity": {"method": "Calculated by the harmonic theory of Allen and Feldman, in r²SCAN+rVV10 without spin, by our plane-wave PAW DFT code. That relaxed each cell's atoms again at its volume, to 0.003 eV/Å, and found its force constants by perturbation theory, at 300 eV and Γ. They were interpolated to 4×4×4 wavevectors, with the long-ranged forces of the Born charges. Those forces are left out in cells 1, 3, 4, 5 and 6, where the filled and empty levels at that k-point, which may be a defect's, lie within 0.5 eV, and the levels there are smeared by 0.05 eV. A mode's diffusivity sums its couplings to the others by the heat flux, and we gave that sum's delta function a Gaussian's standard deviation of 0.39 to 0.41 meV, which is four spacings of the lower half of the modes. The modes have Bose–Einstein statistics, and the structure is frozen at every temperature. Anharmonicity, the long free paths of sound waves, any electrons' heat and a film's interfaces are left out.", "known_error": "It usually reads low, and it failed its check on changes. For about 35 chalcogenide glasses and films at room temperature, it gave a median of about 0.75 of the measured value, and 0.6 to 1.15 for eight in ten. Most bulk selenides read about 0.7, as did Ge₂Sb₂Te₅, the best-measured film, while one laboratory's films and two Te-rich glasses mostly read high. It followed the changes among bulk Ge–Ga–Se glasses, but among like tellurides it did worse than assuming none. Other temperatures are unchecked, and many such glasses soften or crystallise below 600 K.", "numerical_tests": "In tests on about ten chalcogenide cells, another k-point moved the value at 300 K by up to 4%, and the recommended 500 eV by about 1% at most. Leaving out the Born charges' forces lowered it by 2 to 6%. VASP's force constants, with our own sum, gave 7% more in one cell. Twice the atoms moved GeSe₂'s by −1 ± 3%.", "at_300_k_w_per_m_k": 0.164, "its_standard_error_over_the_cells": 0.003, "by_cell_at_300_k_w_per_m_k": {"1": 0.154, "2": 0.159, "3": 0.172, "4": 0.163, "5": 0.161, "6": 0.175}, "thermal_diffusivity_at_300_k_mm2_per_s": 0.122, "by_temperature_w_per_m_k": {"100 K": 0.151, "150 K": 0.158, "200 K": 0.162, "250 K": 0.163, "300 K": 0.164, "400 K": 0.165, "500 K": 0.165, "600 K": 0.166}}, "minimum_thermal_conductivity": {"method": "Cahill and Pohl's formula, for comparison, with the speeds of sound from Voigt's averages of VASP's r²SCAN+rVV10 elastic constants. For those a learned potential proposed how the ions follow a strain.", "known_error": "It reads high. For about 35 chalcogenides, the value at 300 K was a median 1.3 times the measured one, and 1.1 to 2.1 for eight in ten. Such cells' Young's moduli average about 14% under the measured ones, so the speeds are probably a little low.", "longitudinal_and_transverse_speeds_km_per_s": [2.79, 1.53], "at_300_k_w_per_m_k": 0.34, "at_high_temperature_w_per_m_k": 0.34}, "thermodynamics": {"method": "Our harmonic sums over the same r²SCAN+rVV10 modes of our DFT code, at constant volume.", "known_error": "They weren't checked against measurements. They leave out anharmonicity, expansion, the glass transition and the configurational entropy.", "heat_capacity_j_per_g_k": {"100 K": 0.195, "150 K": 0.228, "200 K": 0.244, "250 K": 0.253, "300 K": 0.258, "400 K": 0.264, "500 K": 0.266, "600 K": 0.268}, "vibrational_entropy_at_300_k_j_per_k_and_mole_of_atoms": 41.9, "zero_point_energy_mev_per_atom": 25.5}, "vibrations": {"method": "Our sums over the same harmonic r²SCAN+rVV10 modes and Allen–Feldman diffusivities of our DFT code, with the cells pooled. A participation ratio is 1 where all atoms share a mode's energy equally.", "known_error": "They weren't checked against measurements. In four cells of various glasses, VASP's wavenumbers agreed within about 5 cm⁻¹ (root mean square). So small a cell describes the lowest band poorly, and overstates a localised mode's participation ratio.", "columns": ["per cent of the modes", "their mean diffusivity in mm²/s", "per cent of the conductivity at 300 K", "their mean participation ratio at Γ", "per cent of the infrared intensity at Γ, by the Born charges of cell 2"], "by_wavenumber_per_cm": {"0 to 50": [15.5, 0.33, 44.0, 0.41, 2.8], "50 to 100": [27.4, 0.169, 39.5, 0.42, 10.9], "100 to 150": [19.6, 0.067, 11.0, 0.26, 16.7], "150 to 200": [15.8, 0.031, 4.0, 0.16, 13.7], "200 to 250": [8.7, 0.013, 0.9, 0.06, 10.3], "250 to 300": [5.3, 0.008, 0.3, 0.05, 7.2], "300 to 350": [5.1, 0.009, 0.3, 0.04, 20.2], "350 to 400": [2.4, 0.006, 0.1, 0.03, 16.4], "400 to 450": [0.2, 0.001, 0.0, 0.02, 1.8]}}, "run_times": ["r²SCAN+rVV10 relaxation, perturbation theory and Allen–Feldman sums in our DFT code, 5 runs (100 atoms): 713 to 1,102 s each on 16 vCPUs (AMD EPYC).", "r²SCAN+rVV10 relaxation, perturbation theory with a field and Allen–Feldman sums in our DFT code (100 atoms): 952 s on 16 vCPUs (AMD EPYC)."]}